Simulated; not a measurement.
{"formula": "C14H6Ag2N2O10U", "space_group": "P-1", "property": "magnetic ground state among collinear orders", "method": {"name": "r²SCAN+rVV10", "program": "dft", "known_error": "On compounds of Ce, Yb and the actinides in our tests, it told rightly whether a magnet has a net moment or is an antiferromagnet in 29 of 41, and gave moments to 30 of 43 that have no magnetic order. Its competing phases and elements may have used any of our builds. Put on one zero, their energies agreed within 0.13 meV per atom in nine of ten, but about one magnetic run in fifty ended in another state."}, "notes": ["The values leave out spin–orbit coupling.", "r²SCAN+rVV10 puts Cu's and Ag's filled d levels too high, so such a compound's gap is typically 0.6 to 1.1 eV too narrow, and can close.", "With spin–orbit coupling a gap in r²SCAN+rVV10 is usually too narrow, so it needn't be nearer the real one than the gap without."], "caution": "Some of these results are doubtful; see the notes after them.", "structure": {"cell": {"a": 8.402, "b": 9.216, "c": 11.75, "alpha": 72.8, "beta": 69.38, "gamma": 67.28}, "sites": [["Ag", "2i", 0.014, 0.3681, 0.2163], ["Ag", "2i", 0.1165, 0.1046, 0.4147], ["U", "2i", 0.3769, 0.2286, 0.6783], ["C", "2i", 0.0378, 0.2907, 0.943], ["C", "2i", 0.0871, 0.0336, 0.1001], ["C", "2i", 0.1444, 0.5619, 0.5079], ["C", "2i", 0.1425, 0.1219, 0.9841], ["C", "2i", 0.2031, 0.8853, 0.1364], ["C", "2i", 0.2618, 0.5035, 0.2899], ["C", "2i", 0.2751, 0.4696, 0.41], ["C", "2i", 0.2872, 0.8152, 0.5908], ["C", "2i", 0.3695, 0.8301, 0.0546], ["C", "2i", 0.4101, 0.1199, 0.152], ["C", "2i", 0.4097, 0.4333, 0.2007], ["C", "2i", 0.4116, 0.9249, 0.9393], ["C", "2i", 0.4351, 0.6676, 0.7657], ["C", "2i", 0.44, 0.7047, 0.6414], ["O", "2i", 0.0265, 0.6868, 0.4794], ["O", "2i", 0.093, 0.6339, 0.9844], ["O", "2i", 0.1019, 0.3466, 0.8286], ["O", "2i", 0.1324, 0.8517, 0.6602], ["O", "2i", 0.1736, 0.5056, 0.6144], ["O", "2i", 0.2734, 0.1203, 0.641], ["O", "2i", 0.2894, 0.2372, 0.1175], ["O", "2i", 0.329, 0.8635, 0.4739], ["O", "2i", 0.397, 0.0307, 0.2587], ["O", "2i", 0.4835, 0.3313, 0.7183], ["N", "2i", 0.2996, 0.0675, 0.9036], ["N", "2i", 0.4168, 0.3602, 0.445], ["H", "2i", 0.0409, 0.916, 0.8377], ["H", "2i", 0.1392, 0.5863, 0.2681], ["H", "2i", 0.166, 0.8178, 0.2289], ["H", "2i", 0.3122, 0.7152, 0.8336], ["H", "2i", 0.4035, 0.4594, 0.1059], ["H", "2i", 0.4692, 0.7189, 0.0795]], "relaxed_in": "r²SCAN+rVV10", "starting_structure": "a measured one from the Crystallography Open Database"}, "values": {"magnetic_order": "none", "kind_of_order_is_decided_in_this_method": true, "net_moment_μB_per_formula_unit": 0.0}, "ground_state": {"method": "r²SCAN+rVV10", "program": "dft", "energy_above_hull_meV_per_atom": 204}, "notes_on_the_results": {"notes": ["No moments survive from a start with parallel spins.", "The ground state's band edges weren't searched for again with spin–orbit coupling, so its gap with that may be too wide."]}}